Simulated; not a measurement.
{"formula": "Y2CrO6", "space_group": "I-42m", "property": "piezoelectric response", "method": {"name": "r²SCAN, from the Berry phases and stresses of strained cells, the Born charges and the vibrations at Γ, at 0 K", "program": "dft", "known_error": "In our tests of r²SCAN on three crystals like wurtzite, d₃₃ was 2 to 20% from the measured one, and a soft crystal's coefficients, or those whose electrons' and atoms' parts largely cancel, can be much further off."}, "notes": ["The coefficients are the independent ones of one domain, in Voigt's notation, with x along a and y in the plane of a and b. e is for a held strain, and d for a free crystal. Both change sign in the inverted crystal.", "The remaining notes are on the crystal's structure and ground state.", "In a chromate or an alkali metal's vanadate, the gap in r²SCAN can be too wide, as four were by 15 to 23% in our tests."], "caution": "Some of these results are doubtful; see the notes after them.", "values": {"largest_longitudinal_e_C_per_m2": 0.8, "largest_longitudinal_d_pC_per_N": null, "largest_shear_d_pC_per_N": null, "size_of_hydrostatic_d_pC_per_N": 0.0, "largest_longitudinal_g_mV_m_per_N": 245, "largest_thickness_coupling_k2_percent": 3.2, "largest_shear_thickness_coupling_k2_percent": null, "largest_clamped_film_e31f_C_per_m2": 2.09, "largest_harvesting_figure_GPa": null, "e_C_per_m2": {"e14": -0.92, "e36": -0.25}, "d_pC_per_N": null, "elastic_constants_GPa": {"C11": 182, "C12": 109, "C13": 105, "C33": 210, "C44": 8.8, "C66": 76.4}}, "structure": {"cell": {"a": 4.058, "c": 14.784}, "sites": [["Y", "4e", 0, 0, 0.3192], ["Cr", "2a", 0, 0, 0], ["O", "4d", 0, 0.5, 0.25], ["O", "8i", 0.2285, 0.2285, 0.0661]], "relaxed_in": "r²SCAN", "starting_structure": "a calculated one, made by putting other elements into a structure from the Materials Project or the Crystallography Open Database and relaxing it with the learned potential PET-OMat"}, "ground_state": {"method": "r²SCAN", "program": "dft", "energy_above_hull_meV_per_atom": 8, "magnetic_order": "none"}, "notes_on_the_results": {"notes": ["Strain coefficients, for a free crystal, as calculated but too unsure to count: d₁₄ = −104 and d₃₆ = −3.2 pC/N.", "The longitudinal e is largest in size along (x, y, z) = (0.58, 0.58, 0.58), at −0.80 C/m². Of that, −0.19 comes from the electrons with the atoms held, and −0.61 from the atoms' shifts, to which the vibration at 74 cm⁻¹ (56% O, 27% Y and 18% Cr, by kinetic energy) gives −0.52.", "A plate's most nearly longitudinal thickness vibration has a coupling k² of up to 3.2%, with the plate's normal along (x, y, z) = (0.54, 0.54, 0.65). Along it, the static permittivity with the cell held is 12.1, and the stiffness against stretching is 171 GPa. A shear thickness vibration's k² is too unsure to count as a result, since a small error in the forces would change it by more than a quarter.", "In a film that its substrate holds in the plane, the transverse coefficient e₃₁,f, which is the charge on its faces for a stretch in the plane, is up to 2.09 C/m² in size, with the film's normal along (x, y, z) = (0.69, 0.69, 0.25). With that normal, e₃₁,f is +2.09 C/m² for a stretch along (x, y, z) = (−0.17, −0.17, 0.97), against +0.96 for one across that. Of the +2.09, +0.39 comes from the electrons with the atoms held, and +1.70 from the atoms' shifts, to which the vibration at 74 cm⁻¹ (56% O, 27% Y and 18% Cr, by kinetic energy) gives +1.54. Its square over the permittivity is too unsure to count as a result, since a small error in the forces would change that by more than a quarter.", "The strain coefficients d are too unsure to count one by one, since together they would change by more than a quarter with C₁₁, C₂₂, … C₆₆ each 1 GPa stiffer and the vibrations stiffer by their likely error. Most of that change comes from the vibrations, the lowest of which is at 74 cm⁻¹. So stiffened, the largest longitudinal d would be 26.9 pC/N and the largest shear coefficient would be 68.3 pC/N. A plate's largest voltage coefficient g is less sensitive, and is 245 mV m/N in size, with the field along (x, y, z) = (0.52, 0.52, 0.69). The crystal isn't polar, so an equal pressure on all sides gives no polarisation.", "Those oversensitive figures came out as follows: the shear k² 44.0%, e₃₁,f²/ε 28.3 GPa, the largest longitudinal d 40.8 pC/N and the largest shear coefficient 104.4 pC/N.", "The remaining notes are on the crystal's structure and ground state.", "The crystal lies 8 meV per atom above another structure of this formula, one built by analogy with a form of La₂CrO₆, in space group C2/c."]}, "run_times": {"this_property": ["r²SCAN DFPT Γ-point phonons, permittivity and Born charges with their ground state (9 atoms, 147 k-points, further k-points of its own for the field's response): 13 s on 16 vCPUs (AMD EPYC).", "r²SCAN single point with Berry-phase polarisation, 5 runs (9 atoms, 6×6×6 k-mesh): 7 to 12 s each on 4 vCPUs (AMD EPYC), summing to 48 s.", "Together these used 6.7 vCPU-minutes."]}}